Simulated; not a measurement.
{"formula": "HgS", "space_group": "P3_221", "property": "band gap", "method": {"name": "HSE06, without phonons or spin–orbit coupling, but for the values that name the coupling", "program": "dft", "known_error": "In our tests on 150 semiconductors to which it gave 1 to 4 eV, HSE06 missed the measured gap by 0.3 eV on average, and was up to about 1 eV too narrow in ionic ones."}, "notes": ["HSE06's band edges were sought on its k-mesh, at points where the ground state's bands lie at or near their edges, and where its own levels pointed to a narrower gap. So a place that symmetry doesn't fix is usually taken from those bands, and is only rough.", "The change that spin–orbit coupling makes to the gap is from HSE06 made self-consistent with it.", "Coordinates of k are in the reciprocal axes of the conventional cell."], "values": {"band_gap_eV": 2.21, "gap_type": "indirect", "valence_top_at": "near k = (0.09, 0, 0.37)", "conduction_bottom_at": "Γ", "least_direct_gap_eV": 2.26, "least_direct_gap_at": "Γ", "band_gap_with_spin_orbit_eV": 2.2, "least_direct_gap_with_spin_orbit_eV": 2.27}, "measured": ["The measured band gap is about 2.27 eV, an optical gap, at an unstated temperature, taken here to be of the form with space group P3_221 (quoted by Cardona et al., arXiv:0908.2634, 2009).", "A measured gap includes the effects of vibrations and of spin–orbit coupling, which usually narrow it, and an optical one is lower again by the exciton's binding. Where the gap is indirect, a value that isn't said to be direct or indirect may be the lowest direct gap.", "Measured: band gap 2.0 eV.", "Measured: band gap 2.1 eV (red form).", "Measured: band gap 2.0 eV (α (cinnabar, hexagonal)).", "Measured: band gap 2.1 eV (cinnabar (alpha), direct).", "Measured: band gap 2.03 eV (α (cinnabar), 298 K, direct)."], "structure": {"cell": {"a": 4.161, "c": 9.533}, "sites": [["Hg", "3a", 0.277, 0, "2/3"], ["S", "3b", 0.5075, 0, "1/6"]], "relaxed_in": "r²SCAN+rVV10", "starting_structure": "a measured one from the Crystallography Open Database"}, "ground_state": {"method": "r²SCAN+rVV10", "program": "dft", "energy_above_hull_meV_per_atom": 0, "band_gap_eV": 1.64, "band_gap_with_spin_orbit_eV": 1.62, "magnetic_order": "none"}, "notes_on_the_results": {"notes": ["At their nearest, the two edges' k-points lie 0.29 Å⁻¹ apart."]}, "run_times": {"this_property": ["HSE06 single point with band energies, 2 runs (6 atoms): 19 s (36 k-points, bands at 1 k-point) and 36 s (72 k-points, bands at 2 k-points) on 16 vCPUs (Intel Xeon).", "HSE06+SOC single point with band energies (6 atoms, 36 k-points, bands at 1 k-point): 53 s on 16 vCPUs (AMD EPYC).", "Together these used 29 vCPU-minutes."]}}